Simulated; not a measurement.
{"formula": "FeAl2Se3S", "space_group": "P1", "property": "altermagnetism and spin splitting", "method": {"name": "r²SCAN", "program": "dft", "known_error": "Its classing of a given order agreed with a second analysis for all 137 antiferromagnets in our tests, so it is as sure as the calculated order and structure."}, "notes": ["In the calculated order, spins are opposed in all of the Fe–Fe pairs at 5.56 Å and in none at 5.62 Å. The real crystal's pattern can be another.", "The remaining notes are on the crystal's structure and ground state.", "r²SCAN can choose the wrong magnetic order, or give one to a crystal that really has none."], "caution": "The crystal's structure or ground state is in some doubt; see the notes after the results.", "structure": {"cell": {"a": 5.559, "b": 5.622, "c": 6.581, "alpha": 115.2, "beta": 114.11, "gamma": 90.72}, "sites": [["Fe", "1a", 0, 0, 0], ["Al", "1a", 0.5156, 0.5148, 0.0051], ["Al", "1a", 0.7574, 0.269, 0.5118], ["Se", "1a", 0.1368, 0.1341, 0.7443], ["Se", "1a", 0.3894, 0.882, 0.2686], ["Se", "1a", 0.8932, 0.4051, 0.2689], ["S", "1a", 0.6382, 0.6209, 0.7582]], "relaxed_in": "r²SCAN", "starting_structure": "a calculated one from the Open Quantum Materials Database"}, "values": {"is_altermagnet": false, "largest_spin_moment_within_a_sphere_μB": 3.32}, "ground_state": {"method": "r²SCAN", "program": "dft", "energy_above_hull_meV_per_atom": 18, "magnetic_order": "antiferromagnetic"}, "notes_on_the_results": {"notes": ["It isn't an altermagnet, since a translation takes one spin's atoms to the other's, which makes the two spins' bands the same at every k-point. None of the orders that were searched is one.", "The remaining notes are on the crystal's structure and ground state.", "Without a U, the gap in r²SCAN of a compound with moments on an open d shell can be several times too narrow."]}}